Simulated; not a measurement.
{"formula": "VMn2CoIr2Ga2", "space_group": "P-4m2", "property": "Bader charges", "method": {"name": "r²SCAN, with Bader's analysis of the density", "program": "our DFT code", "known_error": "In our tests on over 100 crystals, our DFT code's and VASP's mean charges of an element differed by 0.01 e in the median, and by about 0.3 e at most, in perchlorates, where our DFT code's match a calculation with all the electrons."}, "notes": ["A Bader charge is not an oxidation state: in a salt it's usually smaller, and in an alloy it also counts how the atoms share the space.", "Our own script averages the atoms' charges, and gives any maximum of the density on a bond between two like atoms of a non-metal or metalloid to those atoms.", "Electrons between the atoms, as in an electride, count as an atom's unless the density has a maximum there.", "The values leave out spin–orbit coupling.", "The remaining notes are on the crystal's structure and ground state.", "r²SCAN can give a metal moments that are too large, or that the real one lacks, and can choose the wrong order."], "structure": {"cell": {"a": 4.217, "c": 6.021}, "sites": [["V", "1a", 0, 0, 0], ["Mn", "2g", 0, 0.5, 0.2522], ["Co", "1c", 0.5, 0.5, 0.5], ["Ir", "1b", 0.5, 0.5, 0], ["Ir", "1d", 0, 0, 0.5], ["Ga", "2g", 0, 0.5, 0.734]], "relaxed_in": "r²SCAN", "starting_structure": "a calculated one from the Open Quantum Materials Database"}, "values": {"mean_charges_e": {"V": 0.91, "Mn": 0.63, "Co": -0.01, "Ir": -1.47, "Ga": 0.39}, "mean_basin_volumes_Å3": {"V": 10.6, "Mn": 10.5, "Co": 11.8, "Ir": 20.2, "Ga": 11.7}}, "ground_state": {"method": "r²SCAN", "program": "our DFT code", "energy_above_hull_meV_per_atom": 0, "magnetic_order": "ferrimagnetic"}, "run_times": {"this_property": ["Our DFT code, r²SCAN single point with Bader charges (8 atoms, 810 k-points, spin-polarised): 98 s on 4 vCPUs (AMD EPYC)."]}}